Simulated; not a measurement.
{"formula": "LaSeF", "space_group": "P6_3/mmc", "property": "point defect", "of": {"defect": "Se vacancy"}, "method": {"name": "DD-RSH-CAM supercell at one k-point, with the atoms held where r²SCAN left them after a search in PBEsol, and corrected for its size", "program": "VASP 6.6.1, with our DFT code for the band gap and the permittivities, and pydefect 0.10.1 for the correction", "known_error": "Seven anion vacancies' levels were 0.2 eV from measured ones on average."}, "notes": ["Charges from +2 to 0 were calculated, in a supercell of 48 atoms whose images lie 11.0 Å apart. There, at one mean-value k-point, away from Γ, VASP relaxed six defect structures with PBEsol, and then, with r²SCAN, the best at each charge that the defect held. A relaxation stops, often at its first step in the second functional, once it is predicted to gain under 4 meV more in the first or 8 meV in the second, and that gain is counted. One that runs out of steps may have up to 50 meV left. The size correction (after Kumagai and Oba) uses a static permittivity of 18 to 21 by axis.", "In our tests on seven alkali halides, DD-RSH-CAM's gap was within 0.45 eV of the measured one in five, and 0.8 and 1.3 eV too wide in the two fluorides. So this gap may be too wide, and levels may lie nearer one edge or both than is given.", "The remaining notes are on the crystal's structure and ground state.", "The gap in r²SCAN is typically 20 to 30% too narrow, by our tests."], "caution": "Some of these results are doubtful; see the notes after them.", "structure": {"cell": {"a": 4.223, "c": 8.247}, "sites": [["La", "2c", "1/3", "2/3", 0.25], ["Se", "2a", 0, 0, 0], ["F", "2d", "1/3", "2/3", 0.75]], "relaxed_in": "r²SCAN", "starting_structure": "a calculated one from the Materials Project"}, "values": {"host_band_gap_eV": 3.06, "stable_charges": [2, 1, 0], "further_charges_may_be_stable": true, "transition_levels": [{"charges": "+2/+1", "above_valence_band_eV": 2.75, "below_conduction_band_eV": 0.31}, {"charges": "+1/0", "above_valence_band_eV": null, "below_conduction_band_eV": null}]}, "ground_state": {"method": "r²SCAN", "program": "our DFT code", "energy_above_hull_meV_per_atom": 0, "magnetic_order": "none"}, "notes_on_the_results": {"notes": ["VASP then ran DD-RSH-CAM on three of the defect's structures and on the perfect cell, with the atoms held. Those are the states that were stable in r²SCAN or might become so, and the hybrid hasn't tested any other charge. The valence-band top is the perfect cell's highest level, moved by r²SCAN's step from its k-point to the true top, and the gap of 3.1 eV is DD-RSH-CAM's by our DFT code. DD-RSH-CAM's share of exact exchange falls from 100% at short range to 17% at long range, which is the inverse of the crystal's electronic permittivity, and is half way between at 0.4 Å.", "As the Fermi level rises through the gap, the defect's charge goes from +2 to +1, then 0. (+2/+1) lies 2.75 eV above the valence-band top and 0.31 eV below the conduction-band bottom. (+1/0) isn't settled: at a charge of 0, a further electron may well be held like the one before it, but this method can't show by how much. It isn't known whether the defect can turn negative.", "Counting from the valence-band top, the study from r²SCAN's energies, in HSE06's gap of 2.6 eV, has (+2/+1) at 2.30 eV; (+1/0) not settled. That puts (+2/+1) 0.33 eV below HSE06's conduction-band bottom.", "At a charge of +2, its 6 nearest La (at first 3.19 Å away) move about 0.15 Å outwards, and its 6 nearest F (at first 3.19 Å away) move about 0.4 Å inwards. At a charge of +1, with one unpaired electron and 75% of the atoms' spin on six La, its 6 nearest La (at first 3.19 Å away) move about 0.1 Å outwards, and its 6 nearest F (at first 3.19 Å away) move about 0.15 Å inwards.", "Much of the conduction-band bottom lies on La, whose 4f levels r²SCAN misplaces, so the defect's levels are less sure than usual.", "These further numbers aren't settled. By DD-RSH-CAM's own states, at +2, +1 and 0, (+1/0) lies 0.04 eV inside the conduction band.", "The remaining notes are on the crystal's structure and ground state.", "Only estimates put some other structures of this formula higher, so one may still be lower. They rest partly on a stored DFT result in our DFT code's r²SCAN+D4, shifted by a fit to the scale of our DFT code's r²SCAN, and partly on structures that a learned potential relaxed, and DFT didn't."]}, "run_times": {"this_property": ["Our DFT code, r²SCAN DFPT permittivity and Born charges with their ground state (6 atoms, 196 k-points, further k-points of its own for the field's response): 30 s on 4 vCPUs (AMD EPYC).", "Our DFT code, RPA@r²SCAN dielectric matrix at one q-point with its ground state (6 atoms, 4 k-points, 1,143 empty bands, 150 eV screening cutoff): 8 s on 16 vCPUs (AMD EPYC).", "Our DFT code, DD-RSH-CAM single point (6 atoms, 108 k-points): 21 s on 16 vCPUs (AMD EPYC).", "Our DFT code, r²SCAN single point (6 atoms, 108 k-points): 6 s on 4 vCPUs (AMD EPYC).", "Our DFT code, HSE06 single point (6 atoms, 108 k-points): 20 s on 16 vCPUs (AMD EPYC).", "Our DFT code, r²SCAN single point with band energies (6 atoms, 196 k-points, bands at 4 k-points): 6 s on 4 vCPUs (AMD EPYC).", "Our DFT code, r²SCAN DFPT Γ-point phonons, permittivity and Born charges with their ground state (6 atoms, 196 k-points, further k-points of its own for the field's response): 24 s on 16 vCPUs (AMD EPYC).", "pydefect, finite-size charge corrections, 9 runs: 2 to 3 s each on 4 vCPUs, summing to 21 s.", "Its runs, timed or not, include those on the perfect crystal, and the semilocal search for the defect's structures."]}}